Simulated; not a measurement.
{"formula": "AgCl2F2", "space_group": "P4/mbm", "property": "band gap", "method": {"name": "HSE06, without phonons or spin–orbit coupling", "program": "dft", "known_error": "We have no test on such magnets, and in our tests on 44 magnetic insulators of 3d metals HSE06 missed the measured gap by 0.7 eV on average."}, "notes": ["The remaining notes are on the crystal's structure and ground state.", "r²SCAN+rVV10 can choose the wrong magnetic order, or give one to a crystal that really has none."], "structure": {"cell": {"a": 5.674, "c": 5.631}, "sites": [["Ag", "2a", 0, 0, 0], ["Cl", "4h", 0.1243, 0.6243, 0.5], ["F", "4g", 0.3119, 0.8119, 0]], "relaxed_in": "r²SCAN+rVV10", "starting_structure": "a calculated one from the Alexandria database"}, "values": {"band_gap_eV": 2.04, "gap_type": "indirect", "valence_top_at": "Γ", "conduction_bottom_at": "M", "least_direct_gap_eV": 2.4, "least_direct_gap_at": "A", "sizes_of_the_largest_moments_within_atomic_spheres_μB": {"Ag": 0.55}}, "ground_state": {"method": "r²SCAN+rVV10", "program": "dft", "energy_above_hull_meV_per_atom": 78, "band_gap_eV": 0.71, "magnetic_order": "antiferromagnetic"}, "run_times": {"this_property": ["HSE06 single point with band energies (10 atoms, 36 k-points, bands at 5 k-points, spin-polarised): 30 s on 16 vCPUs (Intel Xeon)."]}}